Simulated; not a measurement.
{"formula": "Ba2Zn2GeSi", "space_group": "P-6m2", "property": "plasma frequency and Fermi velocity", "method": {"name": "r²SCAN", "program": "The DFT code and BoltzTraP2 26.3.1", "known_error": "In our tests on 28 metals, its plasma frequencies missed the measured ones by 13% in the median and were mostly too high, most of all in the magnets Fe and FeSn, at 1.7 and 2.6 times the measured."}, "notes": ["BoltzTraP2 interpolated the bands from 108 irreducible k-points. The sums over the Fermi surface are at 300 K, without spin–orbit coupling. The plasma frequency is Drude's, unscreened. All electrons are taken to have one mean free path λ, which isn't calculated. Correlations that make electrons heavier are left out."], "structure": {"cell": {"a": 4.386, "c": 9.82}, "sites": [["Ba", "2g", 0, 0, 0.2483], ["Zn", "1c", "1/3", "2/3", 0], ["Zn", "1f", "2/3", "1/3", 0.5], ["Ge", "1d", "1/3", "2/3", 0.5], ["Si", "1e", "2/3", "1/3", 0]], "relaxed_in": "r²SCAN", "starting_structure": "a calculated one from the Open Quantum Materials Database"}, "values": {"plasma_frequency_eV": 1.95, "rms_fermi_velocity_1e5_m_per_s": 4.71, "resistivity_times_mean_free_path_1e-16_ohm_m2": 63.0, "lowest_plasma_frequency_eV": 1.13, "highest_plasma_frequency_eV": 2.26, "resistivity_times_mean_free_path_along_best_axis_1e-16_ohm_m2": 48.7, "resistivity_times_mean_free_path_along_worst_axis_1e-16_ohm_m2": 153}, "ground_state": {"method": "r²SCAN", "program": "dft", "energy_above_hull_meV_per_atom": 1, "magnetic_order": "none"}, "notes_on_the_results": {"notes": ["The plasma frequency is 2.26 eV in the ab plane and 1.13 along c, with a root mean square of 1.95. On their own k-mesh, these sums have 0.18 states per eV and atom at the Fermi level.", "The resistivity times λ is 48.7 × 10⁻¹⁶ Ω m² in the ab plane and 153 along c, with a harmonic mean of 63.0."]}, "run_times": {"this_property": ["r²SCAN single point with band energies, 2 runs (6 atoms, 324 k-points): 14 s (bands at 48 k-points) and 22 s (bands at 108 k-points) on 4 vCPUs (AMD EPYC).", "r²SCAN single point with band energies (6 atoms, 324 k-points, bands at 320 k-points): 12 s on 16 vCPUs (AMD EPYC).", "BoltzTraP2, band interpolation and Boltzmann transport, 2 runs (6 atoms, 6 bands): 4 s (48 irreducible k-points) and 5 s (108 irreducible k-points) on 4 vCPUs (AMD EPYC).", "Together these used 6.2 vCPU-minutes."]}}